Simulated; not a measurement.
{"formula": "YbPS4", "space_group": "I4_1/acd", "property": "orbital make-up of the electronic states", "method": {"name": "r²SCAN, with Löwdin's projections of the states", "program": "our DFT code", "known_error": "In our tests on 61 crystals, our DFT code and VASP agreed within 0.05 eV on a centre and 1 point on a share nine times in ten, but another choice of orbitals often changes a share by 10 to 60% of itself, and typically moves a centre by 0.1 eV, or by 0.3 for an early metal's d and 0.7 for a metal's p."}, "notes": ["Our DFT code projects the states on free atoms' orbitals, made orthogonal by Löwdin's method, and our own script averages over energy, so counts and shares are approximate.", "A shell's centre is the mean energy of the middle 80% of its filled states, over all its element's atoms, and its marks are the means around their 10% and 90% points. Its count includes its share of the bonds, so a formally empty shell has one too.", "Energies are from the valence-band top, and states are counted down to −12 eV, or −17 for Yb 5d, P 3p and S 3p. A shell may have gaps between its marks, so its centre is a mean and needn't be a level. Weight in a distant band can pull a mark far out, and the centre too.", "The shares of the highest filled and the lowest empty state are means over any states that are degenerate with them. Those within 0.3 eV can differ, since a flatter band nearby can outweigh that state.", "The rest of the states lies in shells that aren't named, such as most elements' outer s, or in no orbital, as between the atoms. Most metals' empty p shells aren't projected on, so their neighbours' counts and shares take in part of that weight.", "The d shell of Yb is wide enough to take in part of the neighbours' states, so its weight in the filled states can be too high.", "These states are calculated without spin–orbit coupling, which would split Yb 4f.", "The remaining notes are on the crystal's structure and ground state.", "r²SCAN binds trivalent Yb too weakly, by about 0.6 eV for each Yb atom beyond its usual error, and divalent YbCl₂ by 0.4, in our tests against measurement. It also puts Yb's filled 4f levels too high, which narrows the gap of a compound of divalent Yb or closes it.", "Beside the open 4f shell of trivalent Ce, Eu or Yb, the gap in r²SCAN usually opens at the 4f levels, and was 4 to 8 times too narrow in our tests on five oxides.", "r²SCAN can choose the wrong magnetic order, or give one to a crystal that really has none."], "caution": "The crystal's structure or ground state is in some doubt; see the notes after the results.", "structure": {"origin_choice": 2, "cell": {"a": 10.751, "c": 18.925}, "sites": [["Yb", "8a", 0, 0.25, 0.375], ["Yb", "8b", 0, 0.25, 0.125], ["P", "16e", 0.0364, 0, 0.25], ["S", "32g", 0.0672, 0.0064, 0.8398], ["S", "32g", 0.0892, 0.114, 0.0052]], "relaxed_in": "r²SCAN", "starting_structure": "a calculated one from the Materials Project"}, "values": {"filled_shells": {"Yb 5d": {"electrons_per_atom": 1.8, "centre_eV": null, "lower_mark_eV": null, "upper_mark_eV": -0.8}, "Yb 4f": {"electrons_per_atom": 13.4, "centre_eV": -1.36, "lower_mark_eV": -2.0, "upper_mark_eV": -0.7}, "P 3p": {"electrons_per_atom": 2.8, "centre_eV": null, "lower_mark_eV": null, "upper_mark_eV": -3.9}, "S 3p": {"electrons_per_atom": 4.5, "centre_eV": -2.25, "lower_mark_eV": -5.6, "upper_mark_eV": -0.4}}, "shares_within_0.3_eV_of_the_valence_band_top_percent": {"S 3p": 77, "Yb 4f": 17, "Yb 5d": 3, "the rest": 2}, "shares_within_0.3_eV_of_the_conduction_band_bottom_percent": {"Yb 4f": 62, "S 3p": 35, "Yb 5d": 2, "the rest": 1}, "shares_of_the_highest_filled_state_percent": {"S 3p": 83, "Yb 4f": 13, "Yb 5d": 2, "the rest": 1}, "shares_of_the_lowest_empty_state_percent": {"Yb 4f": 77, "S 3p": 20, "Yb 5d": 1, "the rest": 1}}, "ground_state": {"method": "r²SCAN", "program": "our DFT code", "energy_above_hull_meV_per_atom": 0, "magnetic_order": "antiferromagnetic"}, "notes_on_the_results": {"notes": ["Part of Yb 5d lies far down, among the s bands, which pull its lower mark down to −13.7 eV, and can pull its centre too, which comes out at −4.93 eV, so neither is given as a value.", "Part of P 3p lies far down, among the s bands, which pull its lower mark down to −12.8 eV, and can pull its centre too, which comes out at −7.50 eV, so neither is given as a value.", "The remaining notes are on the crystal's structure and ground state.", "In its magnetic order, a distortion shifts atoms by up to 0.03 Å, which is averaged out in the structure that is given.", "The ground state's band edges weren't searched for again with spin–orbit coupling, so its gap with that may be too wide."]}, "run_times": {"this_property": ["Our DFT code, r²SCAN single point with density of states (48 atoms, 3×3×3 k-mesh, 6×6×6 k-mesh for the density of states, spin-polarised): 15 min on 16 vCPUs (AMD EPYC)."]}}